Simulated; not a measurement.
{"formula": "Cd4Se3S", "space_group": "Pmn2_1", "property": "spin–orbit splittings at the band edges", "method": {"name": "r²SCAN with spin–orbit coupling", "program": "dft", "known_error": "In our tests on 11 semiconductors with no atom heavier than tellurium, r²SCAN's split-off energies were typically 5% under the measured ones (in Carrier and Wei, arXiv:cond-mat/0403409), while its gaps are usually too narrow, and its spin splittings have had only one test against measurement (Sakano et al., arXiv:1205.3005)."}, "notes": ["The bands, and so the gap, were made self-consistent with spin–orbit coupling, with no atom moved.", "The remaining notes are on the crystal's structure and ground state.", "The gap in r²SCAN+rVV10 is typically 20 to 30% too narrow, by our tests."], "values": {"r²SCAN_gap_without_the_coupling_eV": 1.26, "r²SCAN_gap_with_the_coupling_eV": 1.17, "valence_top_at": "Γ", "conduction_bottom_at": "Γ", "valence_split_off_energy_eV": 0.28, "valence_spin_splitting_meV": 0, "valence_spin_splitting_coefficient_α_eV_Å": "under 0.05", "conduction_spin_splitting_meV": 0, "conduction_spin_splitting_coefficient_α_eV_Å": "under 0.05"}, "structure": {"cell": {"a": 8.545, "b": 7.399, "c": 6.966}, "sites": [["Cd", "2a", 0, 0.155, 0], ["Cd", "2a", 0, 0.8301, 0.4847], ["Cd", "4b", 0.2437, 0.6706, 0.0008], ["Se", "2a", 0, 0.1633, 0.6203], ["Se", "4b", 0.2491, 0.3324, 0.121], ["S", "2a", 0, 0.8315, 0.1202]], "relaxed_in": "r²SCAN+rVV10", "starting_structure": "a calculated one from the Alexandria database"}, "ground_state": {"method": "r²SCAN+rVV10", "program": "dft", "energy_above_hull_meV_per_atom": 2, "magnetic_order": "none"}, "notes_on_the_results": {"notes": ["Without the coupling, the valence edge at Γ has three levels within 56 meV. With it, the second pair of levels there lies 31 meV lower than the first, and the third 303 meV lower. That fits one threefold level which the crystal field has split, with a split-off energy of 284 meV, though the levels' orbitals weren't examined.", "Without the coupling, the conduction edge isn't a threefold level that lies clear of the other bands, so it gets no split-off energy.", "Spins at the valence edge: the band's two branches lie within 1 meV of each other. Near Γ they have no splitting that is linear in k, or one with a coefficient under 0.05 eV Å.", "Spins at the conduction edge: the band's two branches lie within 1 meV of each other. Near Γ they have no splitting that is linear in k, or one with a coefficient under 0.05 eV Å."]}, "run_times": {"this_property": ["r²SCAN single point, 2 runs (16 atoms): 21 s (24 k-points) and 51 s (96 k-points) on 4 vCPUs (AMD EPYC).", "r²SCAN single point with band energies (16 atoms, 24 k-points, bands at 54 k-points): 26 s on 16 vCPUs (AMD EPYC).", "r²SCAN single point with band energies (16 atoms, 24 k-points, bands at 4 k-points): 30 s on 4 vCPUs (AMD EPYC).", "r²SCAN+SOC single point with band energies (16 atoms, 24 k-points, with a search for the band edges over many further k-points): 20 min on 16 vCPUs (AMD EPYC).", "Together these used 5.5 vCPU-hours."]}}